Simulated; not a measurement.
{"formula": "Sr2MgAg3Ge4", "space_group": "P-4m2", "property": "electric field gradients and quadrupole couplings", "method": {"name": "r²SCAN", "program": "dft", "known_error": "In our tests on 74 crystals, 83 quadrupole couplings of various elements lay typically 10% from the measured ones, and within 25% four times in five, though small ones can be far off."}, "notes": ["The gradients are for atoms at rest. Vzz is the tensor's principal value of largest size. A coupling is the size of eQVzz/h, for the isotope's tabulated quadrupole moment Q (Stone, IAEA, INDC(NDS)-0833, 2021). A site's number counts its element's sites in the structure's order."], "caution": "Some of these results are doubtful; see the notes after them.", "values": {"sites": {"Sr": {"Vzz_1e21_V_per_m2": 3.09, "asymmetry": 0.08, "isotope": "87Sr", "quadrupole_coupling_size_MHz": 22.8, "highest_NQR_line_MHz": 3.79}, "Mg": {"Vzz_1e21_V_per_m2": -0.44, "asymmetry": 0.0, "Vzz_axis": "along c", "isotope": "25Mg", "quadrupole_coupling_size_MHz": 2.1, "highest_NQR_line_MHz": 0.631}, "Ag1": {"Vzz_1e21_V_per_m2": -0.99, "asymmetry": 0.0}, "Ag2": {"Vzz_1e21_V_per_m2": -5.22, "asymmetry": 0.07}, "Ge1": {"Vzz_1e21_V_per_m2": -9.77, "asymmetry": 0.0, "isotope": "73Ge", "quadrupole_coupling_size_MHz": 46.3, "highest_NQR_line_MHz": 7.72}, "Ge2": {"Vzz_1e21_V_per_m2": -11.0, "asymmetry": 0.0, "isotope": "73Ge", "quadrupole_coupling_size_MHz": 52.4, "highest_NQR_line_MHz": 8.73}, "Ge3": {"Vzz_1e21_V_per_m2": -5.39, "asymmetry": 0.82, "isotope": "73Ge", "quadrupole_coupling_size_MHz": 25.6, "highest_NQR_line_MHz": 4.02}}}, "structure": {"cell": {"a": 4.401, "c": 11.402}, "sites": [["Sr", "2g", 0, 0.5, 0.2532], ["Mg", "1a", 0, 0, 0], ["Ag", "1b", 0.5, 0.5, 0], ["Ag", "2g", 0, 0.5, 0.634], ["Ge", "1c", 0.5, 0.5, 0.5], ["Ge", "1d", 0, 0, 0.5], ["Ge", "2g", 0, 0.5, 0.8603]], "relaxed_in": "r²SCAN", "starting_structure": "a calculated one from the Alexandria database"}, "ground_state": {"method": "r²SCAN", "program": "dft", "energy_above_hull_meV_per_atom": 81, "magnetic_order": "none"}, "notes_on_the_results": {"notes": ["At Sr, Ag1, Ag2, Ge1, Ge2 and Ge3, a coarser mesh of k-points may change the gradient by up to a quarter, or by 0.04 × 10²¹ V/m² where it is small.", "Where the asymmetry is near 1, Vzz's sign and axis say little."]}, "run_times": {"this_property": ["r²SCAN single point with electric field gradients (10 atoms, 1,690 k-points): 24 s on 16 vCPUs (AMD EPYC).", "r²SCAN single point with electric field gradients (10 atoms, 800 k-points): 46 s on 4 vCPUs (AMD EPYC).", "Together these used 9.5 vCPU-minutes."]}}